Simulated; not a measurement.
{"formula": "Ga(PHS3)(SH)", "space_group": "P1", "property": "refractive index and optical absorption", "method": {"name": "r²SCAN+rVV10 by independent particles, moved to HSE06's gap, without excitons, local fields, phonons or spin–orbit coupling", "program": "dft", "known_error": "In our tests on 54 crystals with direct gaps over 1.2 eV, it missed the refractive index measured below the gap by 3% on average, while Abbe numbers were about a quarter too high, and absorption near the edge was often only half the measured."}, "notes": ["Local fields would lower the index and the absorption most for light polarised perpendicular to its layers. In our tests on four layered semiconductors, that index less the one within the layers was 0.2 to 0.6 too high, so a large birefringence may be half the real one, and a small one many times too small or of the wrong sign.", "The onsets share the error of HSE06's gap. In our tests on 150 semiconductors to which it gave 1 to 4 eV, HSE06 missed the measured gap by 0.3 eV on average, and was up to about 1 eV too narrow in ionic ones.", "Coordinates of k are in the reciprocal axes of the conventional cell.", "The remaining notes are on the crystal's structure and ground state.", "The gap in r²SCAN+rVV10 is typically 20 to 30% too narrow, by our tests."], "values": {"refractive_index_at_long_wavelengths": 2.18, "electronic_permittivity": 4.76, "refractive_index_at_589_nm": 2.28, "refractive_index_at_589_nm_by_polarisation": {"at 42° from a": 2.17, "at 25° from c": 2.31, "nearly perpendicular to the ac plane": 2.35}, "birefringence_at_long_wavelengths": 0.157, "birefringence_at_589_nm": 0.187, "abbe_number": 16, "onset_of_direct_absorption_at_1_per_μm_eV": 3.52, "onset_above_band_gap_eV": 0.11, "onset_of_direct_absorption_at_10_per_μm_eV": 4.19, "direct_absorption_at_589_nm_per_μm": 0, "efficiency_of_an_ideal_solar_cell_0.5_μm_thick_by_direct_absorption_percent": 1.1}, "structure": {"cell": {"a": 4.793, "b": 5.971, "c": 6.424, "alpha": 88.05, "beta": 106.51, "gamma": 111.41}, "sites": [["Ga", "1a", 0, 0, 0], ["P", "1a", 0.8083, 0.3851, 0.2264], ["H", "1a", 0.1612, 1.0495, 0.6375], ["H", "1a", 0.7099, 0.7663, 0.3398], ["S", "1a", 0.4218, 0.1264, 0.3042], ["S", "1a", 0.6227, 0.6768, 0.1274], ["S", "1a", 0.7829, 0.2839, 0.9102], ["S", "1a", 1.0107, 0.8311, 0.6993]], "relaxed_in": "r²SCAN+rVV10", "starting_structure": "a calculated one from the Alexandria database"}, "ground_state": {"method": "r²SCAN+rVV10", "program": "dft", "energy_above_hull_meV_per_atom": 87, "magnetic_order": "none"}, "notes_on_the_results": {"notes": ["Every transition is moved up by 0.72 eV, which makes the least direct gap 3.51 eV, as in HSE06. The band gap in HSE06 is 3.41 eV, and without phonons nothing is absorbed between the two.", "The transition across r²SCAN+rVV10's least direct gap, at a point near k = (−0.07, 0.27, 0.05), is weak: its Kane energy 2|p|²/m is 0.36 eV, as a mean over polarisations. The first transition at that point whose mean Kane energy is 1 eV or more lies 1.45 eV higher.", "Some polarisation reaches 1 per μm at 3.51 eV, and at 3.60 eV all of them do, a spread of 0.09 eV. The first polarisation lies perpendicular to the ac plane and the last nearly perpendicular to the ab plane, 87° apart.", "Up to 11 eV, the mean ε₂, smoothed by 0.1 eV, has peaks of 4.8 at 5.2 eV, 7.5 at 6.4 eV, 6.5 at 7.4 eV and 6.5 at 8.2 eV."]}, "run_times": {"this_property": ["HSE06 single point with band energies (8 atoms, 60 k-points, bands at 12 k-points): 43 s on 16 vCPUs (Intel Xeon).", "r²SCAN+rVV10 single point with independent-particle optics (8 atoms, 120 k-points, 54 bands, k·p interpolation between the k-points): 53 s on 4 vCPUs (Intel Xeon).", "r²SCAN+rVV10 single point with independent-particle optics (8 atoms, 120 k-points, 1 k-point for the optics, 16 empty bands): 45 s on 4 vCPUs (Intel Xeon).", "Together these used 18 vCPU-minutes."]}}